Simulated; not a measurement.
{"formula": "KVOF3", "space_group": "C2/m", "property": "band gap", "method": {"name": "HSE06, without phonons or spin–orbit coupling", "program": "dft", "known_error": "In our tests on seven magnetic oxides of Ti or V, HSE06's gap was 0.9 to 2.2 eV wider than the measured one."}, "notes": ["HSE06's band edges were sought on its k-mesh, at points where the ground state's bands lie at or near their edges, and where its own levels pointed to a narrower gap. So a place that symmetry doesn't fix is usually taken from those bands, and is only rough.", "Excitations within a partly filled d shell can absorb light far below this gap.", "Coordinates of k are in the reciprocal axes of the conventional cell.", "The remaining notes are on the crystal's structure and ground state.", "r²SCAN+U can choose the wrong magnetic order, or give one to a crystal that really has none.", "A U can give moments to a compound with one d electron that really has none, as it does the metal SrVO₃, and VO₂, whose ions really pair."], "values": {"band_gap_eV": 4.36, "gap_type": "indirect, but nearly direct", "valence_top_at": "zone-boundary point k = (0.5, 0.5, 0)", "conduction_bottom_at": "zone-boundary point k = (0.5, 0.5, −0.5)", "least_direct_gap_eV": 4.37, "least_direct_gap_at": "near k = (0.21, 0.49, −0.22)", "sizes_of_the_largest_moments_within_atomic_spheres_μB": {"V": 0.73, "O": 0.11}}, "structure": {"cell": {"a": 13.553, "b": 7.533, "c": 7.187, "beta": 104.49}, "sites": [["K", "4i", 0.11, 0, 0.2639], ["K", "4i", 0.3538, 0, 0.6419], ["V", "8j", 0.1446, 0.254, 0.817], ["O", "8j", 0.0248, 0.2882, 0.7767], ["F", "4i", 0.1401, 0, 0.8805], ["F", "4i", 0.3126, 0, 0.2283], ["F", "8j", 0.1671, 0.1977, 0.5777], ["F", "8j", 0.1895, 0.287, 0.095]], "relaxed_in": "r²SCAN+U (U = 1 eV on V)", "starting_structure": "a calculated one from the Materials Project"}, "ground_state": {"method": "r²SCAN+U", "program": "dft", "energy_above_hull_meV_per_atom": 0, "band_gap_eV": 2.53, "magnetic_order": "antiferromagnetic"}, "run_times": {"this_property": ["HSE06 single point with band energies (24 atoms, 24 k-points, bands at 6 k-points, spin-polarised): 34 s on 16 vCPUs (AMD EPYC)."]}}